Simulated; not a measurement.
{"formula": "In2CrF5", "space_group": "P-1", "property": "magnetic ordering temperature, exchange couplings and magnons", "method": {"name": "r²SCAN+U (U = 1 eV on Cr) fit to collinear orders' energies, with a classical Monte Carlo", "program": "The DFT code and UppASD 6.0.2", "known_error": "On oxides and fluorides with a U it was mostly too low, and came within a quarter of the measured ordering temperature for 7 of 9 in our first test but only 1 of 11 in a second, where it gave 0.1 to 2 times the measured one, and it was far too high for a ferromagnetic iodide."}, "notes": ["These values belong to the calculated collinear order, which may well not be the real one, and another order would have others.", "The couplings are from the energies of collinear orders, with the relaxed crystal held. 16 runs were made, in cells of up to 32 atoms. The k-meshes have 40 to 80 points.", "The Curie–Weiss temperature is much rougher than an ordering temperature, and can have the wrong sign where couplings compete.", "A coupling's neighbours are the number of such pairs that an atom of its first site has, on average.", "With the same couplings, quantum spins S would have mean-field and Curie–Weiss temperatures (S + 1)/S times as large as these classical ones.", "With a U the couplings and magnons may still be too strong. Classical spins order too low, which can hide that in the temperature.", "An element's sites are numbered as they come in the structure.", "The remaining notes are on the crystal's structure and ground state.", "In our tests on five chlorides and bromides, the gap in r²SCAN with a U was up to 1.5 eV too narrow. We have tested no fluoride, whose gap may be several eV too narrow.", "r²SCAN+U can choose the wrong magnetic order, or give one to a crystal that really has none."], "caution": "Some of these results are doubtful; see the notes after them.", "values": {"curie_temperature_K": 2.1, "mean_field_temperature_K": 4.7, "curie_weiss_temperature_K": 4.7, "model_keeps_the_order": true, "magnon_bandwidth_meV": 1.4, "spin_wave_stiffness_meV_Å2": 1.1, "exchange_stiffness_pJ_per_m": 0.01, "mean_spins_with_what_they_induce_μB": {"Cr1": 3.0, "Cr2": 3.0}, "chief_couplings": [{"pair": "Cr1–Cr2", "distance_Å": 3.62, "neighbours": 2, "J_meV": 0.43}, {"pair": "Cr1–Cr2", "distance_Å": 6.03, "neighbours": 2, "J_meV": 0.07}, {"pair": "Cr1–Cr2", "distance_Å": 7.3, "neighbours": 2, "J_meV": 0.0}, {"pair": "Cr1–Cr1", "distance_Å": 5.46, "neighbours": 2, "J_meV": 0.06}, {"pair": "Cr1–Cr1", "distance_Å": 7.25, "neighbours": 2, "J_meV": 0.05}, {"pair": "Cr2–Cr2", "distance_Å": 5.46, "neighbours": 2, "J_meV": -0.02}, {"pair": "Cr2–Cr2", "distance_Å": 7.25, "neighbours": 2, "J_meV": 0.11}]}, "structure": {"cell": {"a": 5.46, "b": 7.249, "c": 7.869, "alpha": 112.44, "beta": 105.66, "gamma": 99.53}, "sites": [["In", "2i", 0.3159, 0.1091, 0.6674], ["In", "2i", 0.3806, 0.6386, 0.6809], ["Cr", "1a", 0, 0, 0], ["Cr", "1c", 0, 0.5, 0], ["F", "2i", 0.1353, 0.3819, 0.7964], ["F", "2i", 0.1384, 0.773, 0.0149], ["F", "2i", 0.1623, 0.1577, 0.2769], ["F", "2i", 0.3222, 0.1284, 0.982], ["F", "2i", 0.3377, 0.5576, 0.1966]], "relaxed_in": "r²SCAN+U (U = 1 eV on Cr)", "starting_structure": "a guess, made by putting other elements into another crystal's structure, and relaxing or resizing it with learned potentials"}, "ground_state": {"method": "r²SCAN+U", "program": "dft", "energy_above_hull_meV_per_atom": 9, "magnetic_order": "ferromagnetic", "kind_of_order_is_decided_in_this_method": false}, "notes_on_the_results": {"notes": ["They are fitted to E = −Σ J e·e over pairs of unit vectors, so a positive J favours parallel spins. There are 7 couplings, out to 7.3 Å, which take in those of longer bonds. The fit has no separate term for one bond within that reach. The fit misses the energies by 0.00 meV per spin, where those energies span 1.0 meV per spin.", "All of one atom's couplings add up to: Cr1 +1.24, Cr2 +1.18 meV.", "In the model this order is stable against every small turn, so no spiral, canting or other order lies lower.", "In one direction its order has next to no stiffness, since its layers or chains are hardly coupled or since couplings cancel, and a lone layer or chain of such spins never quite orders. So the Monte Carlo's figure is only an estimate: the temperature at which the order spreads across the finite sample that was simulated, or across one of its layers. Whether and where the real crystal orders would depend on its anisotropy and on quantum fluctuations, which are left out.", "The magnons are from linear spin-wave theory without anisotropy. Their stiffness is the geometric mean of three principal values that run from 0.13 to 7.0 meV Å².", "The remaining notes are on the crystal's structure and ground state.", "The magnetic order is undecided, since the lowest states are too close to rank with confidence.", "The gap depends on the order: in r²SCAN+U and on the same k-points, another state, with opposed spins and no net moment, has a gap that is 0.12 eV wider."]}, "run_times": {"this_property": ["r²SCAN+U single point, 16 runs (spin-polarised): from 13 s (16 atoms, 80 k-points) to 39 s (32 atoms, 40 k-points) on 16 vCPUs (AMD EPYC), summing to 6.7 min.", "UppASD, classical Heisenberg Monte Carlo temperature scan with the model's ground state and spin waves (2 spins and 10 couplings per cell, supercells of some thousands of spins): 22 s on 16 vCPUs (AMD EPYC).", "Together these used 1.9 vCPU-hours."]}}